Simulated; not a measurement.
{"formula": "AgCuSe", "space_group": "Cm", "property": "electric field gradients and quadrupole couplings", "method": {"name": "r²SCAN", "program": "dft", "known_error": "In our tests on 74 crystals, 83 quadrupole couplings of various elements lay typically 10% from the measured ones, and within 25% four times in five, though small ones can be far off."}, "notes": ["The gradients are for atoms at rest. Vzz is the tensor's principal value of largest size. A coupling is the size of eQVzz/h, for the isotope's tabulated quadrupole moment Q (Stone, IAEA, INDC(NDS)-0833, 2021). A site's number counts its element's sites in the structure's order.", "The remaining notes are on the crystal's structure and ground state.", "r²SCAN puts Cu's and Ag's filled d levels too high, so such a compound's gap is typically 0.6 to 1.1 eV too narrow, and can close."], "structure": {"cell": {"a": 8.463, "b": 4.22, "c": 6.868, "beta": 95.75}, "sites": [["Ag", "2a", 0, 0, 0], ["Ag", "2a", 0.4371, 0, 0.6713], ["Cu", "2a", 0.2141, 0, 0.3463], ["Cu", "2a", 0.5085, 0, 0.2653], ["Se", "2a", 0.3111, 0, 0.0079], ["Se", "2a", 0.7041, 0, 0.5185]], "relaxed_in": "r²SCAN", "starting_structure": "a calculated one from the Alexandria database"}, "values": {"sites": {"Ag1": {"Vzz_1e21_V_per_m2": 12.5, "asymmetry": 0.13}, "Ag2": {"Vzz_1e21_V_per_m2": -9.29, "asymmetry": 0.66}, "Cu1": {"Vzz_1e21_V_per_m2": 7.23, "asymmetry": 0.31, "Vzz_axis": "at 82° to its shortest bond (to Se)", "isotope": "63Cu", "quadrupole_coupling_size_MHz": 38.4, "highest_NQR_line_MHz": 19.5}, "Cu2": {"Vzz_1e21_V_per_m2": -5.29, "asymmetry": 0.02, "Vzz_axis": "towards a neighbouring Se", "isotope": "63Cu", "quadrupole_coupling_size_MHz": 28.1, "highest_NQR_line_MHz": 14.1}, "Se1": {"Vzz_1e21_V_per_m2": -14.0, "asymmetry": 0.76}, "Se2": {"Vzz_1e21_V_per_m2": -6.13, "asymmetry": 0.66}}}, "ground_state": {"method": "r²SCAN", "program": "dft", "energy_above_hull_meV_per_atom": 49, "magnetic_order": "none"}, "notes_on_the_results": {"notes": ["By Löwdin's projections, Cu1's d orbitals hold 9.84 electrons, and dxy + dx²−y² − (dxz + dyz)/2 − dz² is +0.02, with z along the axis of Vzz; Cu2's d orbitals hold 9.79 electrons, and dxy + dx²−y² − (dxz + dyz)/2 − dz² is +0.14, with z along the axis of Vzz. These counts move charge from anions to cations, so they compare only between sites with like neighbours, and to about 0.03 electron. A positive imbalance makes Vzz more positive, but uneven p orbitals, which aren't counted, often outweigh it.", "The remaining notes are on the crystal's structure and ground state.", "Another structure of this formula, one from Alexandria in space group C2/m, lies 41 meV per atom below the crystal."]}, "run_times": {"this_property": ["r²SCAN single point with electric field gradients (6 atoms, 360 k-points): 55 s on 4 vCPUs (Intel Xeon).", "r²SCAN single point (6 atoms, 360 k-points): 64 s on 4 vCPUs (Intel Xeon).", "Together these used 7.9 vCPU-minutes."]}}